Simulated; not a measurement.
{"formula": "Y2VIr4Ge3", "space_group": "P-4m2", "property": "plasma frequency and Fermi velocity", "method": {"name": "r²SCAN", "program": "The DFT code and BoltzTraP2 26.3.1", "known_error": "In our tests on 28 metals, its plasma frequencies missed the measured ones by 13% in the median and were mostly too high, most of all in the magnets Fe and FeSn, at 1.7 and 2.6 times the measured."}, "notes": ["BoltzTraP2 interpolated the bands from 162 irreducible k-points. The sums over the Fermi surface are at 300 K, without spin–orbit coupling. The plasma frequency is Drude's, unscreened. All electrons are taken to have one mean free path λ, which isn't calculated. Correlations that make electrons heavier are left out.", "These are the figures of the magnetic order that is given, and can change much with that order.", "The remaining notes are on the crystal's structure and ground state.", "r²SCAN can give a metal moments that are too large, or that the real one lacks, and can choose the wrong order."], "caution": "The crystal's structure or ground state is in some doubt; see the notes after the results.", "values": {"plasma_frequency_eV": 2.48, "rms_fermi_velocity_1e5_m_per_s": 2.8, "resistivity_times_mean_free_path_1e-16_ohm_m2": 24.7, "lowest_plasma_frequency_eV": 1.05, "highest_plasma_frequency_eV": 2.95, "resistivity_times_mean_free_path_along_best_axis_1e-16_ohm_m2": 17.7, "resistivity_times_mean_free_path_along_worst_axis_1e-16_ohm_m2": 113}, "structure": {"cell": {"a": 4.106, "c": 10.457}, "sites": [["Y", "2g", 0, 0.5, 0.2561], ["V", "1a", 0, 0, 0], ["Ir", "1c", 0.5, 0.5, 0.5], ["Ir", "1d", 0, 0, 0.5], ["Ir", "2g", 0, 0.5, 0.8645], ["Ge", "1b", 0.5, 0.5, 0], ["Ge", "2g", 0, 0.5, 0.6318]], "relaxed_in": "r²SCAN", "starting_structure": "a calculated one from the Alexandria database"}, "ground_state": {"method": "r²SCAN", "program": "dft", "energy_above_hull_meV_per_atom": 56, "magnetic_order": "antiferromagnetic", "kind_of_order_is_decided_in_this_method": false}, "notes_on_the_results": {"notes": ["The plasma frequency is 2.95 eV in the ab plane and 1.05 along c, with a root mean square of 2.48. On their own k-mesh, these sums have 0.53 states per eV and atom at the Fermi level.", "The resistivity times λ is 17.7 × 10⁻¹⁶ Ω m² in the ab plane and 113 along c, with a harmonic mean of 24.7.", "The remaining notes are on the crystal's structure and ground state.", "The magnetic order is undecided, since the lowest states are too close to rank with confidence."]}, "run_times": {"this_property": ["r²SCAN single point with band energies, 5 runs (20 atoms, 288 k-points, spin-polarised): from 65 s (bands at 40 k-points) to 5.7 min (bands at 320 k-points) on 16 vCPUs, summing to 14 min.", "BoltzTraP2, band interpolation and Boltzmann transport, 3 runs (20 atoms, 22 bands): from 4 s (77 irreducible k-points) to 5 s (162 irreducible k-points) on 4 vCPUs (AMD EPYC), summing to 14 s.", "Together these used 3.8 vCPU-hours."]}}